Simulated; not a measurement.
{"title": "A matched pair for the selective deposition of Al₂O₃: AlEt₃, with no inhibitor, on Ru(0001) and on SiO₂", "precursor": "AlEt₃ [triethylaluminium]", "series": ["Selective deposition: AlEt₃ [triethylaluminium], with no inhibitor, on two surfaces. The first is each member in turn, and the second is amorphous SiO₂ with 4.1 OH per nm²", "Selective deposition: each precursor, with no inhibitor, on two surfaces. The first is bare Ru(0001), and the second is amorphous SiO₂ with 4.1 OH per nm²"], "method": "Plane-wave PAW DFT, on periodic slabs. Learned potentials quenched any glass and proposed the poses and paths, and r²SCAN+rVV10 refined the lowest, so it gives the structures, bond lengths and charges. The other functionals' energies are single points on those structures, with hybrids only where the slab has a gap. A lower pose or path may exist, and only a few sorts of first reaction were searched.", "known_errors": "Such calculations failed our test of whether they predict a measured selectivity. A kinetic rule, which we fixed beforehand, turned their energies into a call of growth on one surface, on the other, or with no selectivity. It was right for 22 of 50 published cases (44%), where always saying “no selectivity” is right for 25. Of the 25 selective cases it got 6 and had 3 backwards, and it called 9 of the other 25 selective. Where all the functionals agreed it was right for 19 of 38. On 24 further cases it got 11, as does that same guess. This tests the slabs, the energies and that rule together, and says nothing of any one energy's accuracy. The simpler comparisons of rates that are given here weren't tested themselves, and neither they nor the methods' agreement should be read as a forecast of whether or where a film grows. Each surface is one small, ideal patch, which is taken to stay as it is. A rate is that of the most reactive site that was found, however scarce, so a face with few such sites can seem as reactive as one with many. Steps, grain boundaries, dirt, later reactions, the precursor's decomposition in the gas and the growth of nuclei are left out, so a ratio of first steps' rates isn't a film's selectivity. This method's transition states missed our check against measurements: r²SCAN+rVV10 put 18 of 19, mostly of small molecules on silicon and metals, lower against the gas than experiments do, and was off by 0.38 eV on average (76% of their mean size, or 3.7 decades in a rate at 250 °C), and rev-vdW-DF2 by 0.30 eV (59%). A second check judged r²SCAN+rVV10's mean errors by pass marks that we fixed beforehand. Its measurements are mostly of small molecules, and its desorptions mostly of weakly bound ones, near 200 K. The 55 free-energy barriers to desorption from metals were 22% off, mostly too high, which passes, but is no better than guessing one value for all (rev-vdW-DF2 was 30% off, mostly too low, and misses). Without Au and Ag r²SCAN+rVV10's error is 32%, which would miss. The 31 on bare oxides and graphite were 18% off, which passes (rev-vdW-DF2 was 29% off, and misses). The 20 prefactors of desorption were 1.5 decades off, mostly too high, which only just passes, but is no better than guessing one value for all. The 16 free-energy barriers to a first reaction on metals were 26% off, mostly too low, which misses (rev-vdW-DF2 was 26% off, mostly too low, and misses). The 14 free-energy barriers to a layer's decomposition on metals were 51% off, mostly too high, which misses, and is no better than guessing one value for all (rev-vdW-DF2 was 50% off, and misses). The worst was four times too high, in a perfect layer that left its fragments no free site, and 3 more layers gave no value. The 10 chances that a precursor reacts at a collision were 4.2 decades off, too high in 8, which misses, and is no better than guessing one value for all (rev-vdW-DF2 was 4.0 decades off, too high in 8, and misses). About half of those references are our estimates from the dose that saturates a face, whereas the calculation is for its best site. The 12 chances that H₂ or CH₄ reacts at a collision with a metal were 1.6 decades off, too high in 12, which passes (rev-vdW-DF2 was 1.0 decades off, too high in 10, and passes). The 43 full layers' densities were 27% off, which misses. On metals the outcome was right for 42 of 43 molecules that react on heating, and 18 of 27 that leave whole, which misses. Another 5 of its slowest cases hadn't ended. No rate was checked for a precursor of Mo, Ru or Hf, on a native oxide, or for any precursor on a layer. The SiO₂ slab isn't in its lowest form. The values here count from the slab as it was prepared, unless they say otherwise.", "definitions": "Energies are electronic ones, in eV, with no zero-point term. A binding energy, a top and a reaction energy count from the surface and the molecule apart, and are negative where they lie lower. A reaction's top is its highest saddle, or what stands in for one, and its products may lie higher still. Its barrier is that top above the whole molecule's bound state, as it's given. No barrier was searched between that state and the gas or a path's start, so the desorption barrier is taken as the binding's size. A reaction's values are those of the site where its path was followed, and its product may lie lower at another. A table of the fastest reaction's rates takes each method's own fastest at each temperature. A star marks what is bound to the surface, and ·H a molecule or ligand that has taken up a hydrogen.", "rates": {"about": "Rates are by transition-state theory, from each named method's energies on r²SCAN+rVV10's structures, with a value for each temperature. The spread is the range of the methods' logarithms. rev-vdW-DF2 and optB88-vdW are close kin, so their agreement shows little. Gases are ideal, with their translation, rigid rotation, symmetry number and spin. Calculated vibrations are r²SCAN+rVV10's harmonic ones, of the whole molecule and of the surface's light atoms that it engages. A small imaginary one counts as real, and any under 50 cm⁻¹ is raised to that. Estimated vibrations come from a rule of ours, which turns a gas's rigid motions into soft vibrations and is fitted to calculated ones, so their prefactors are only typical ones. On 919 calculated states, most of them outside that fit, it misses the free energy's thermal part by 12% on average (about 13-fold in a rate at 280 °C), and by far more with bulky ligands, so it's shifted to match a like calculated state where there is one. Every site is taken to cover 0.2 nm², to match the calculated one, to ignore its neighbours and to trap each molecule that strikes it while it's empty. Desorption follows from that by detailed balance. “At once” marks a constant over kT/h, about 10¹³ s⁻¹, where this theory fails and no spread is given. A reaction's rate is how fast an unreacted site is converted for good, if that were its only reaction. A product can fall back until its by-product leaves, or until a further step uses it up, which is assumed to take a second. Only the time that a site spends unreacted is counted, so a rate can exceed that step's. A reaction with no barrier, whose product lies below the bound molecule, is taken straight from the gas, with no wait as that molecule, so its rate is an upper limit. An H atom that splits off an arriving molecule on a metal is assumed not to return. The rate includes the wait for a molecule, so it can't exceed the collisions, and methods that all reach that limit may still differ on the barrier. Tunnelling, other conformers and a weakly bound molecule's free gliding are left out, so the spread isn't the whole error. These are single steps on an ideal face, and not rates of growth.", "celsius": [150, 250, 350], "pressures_Pa": {"precursor": 10}}, "surfaces": {"Ru(0001)": {"is": "bare Ru(0001)", "work_function_eV": {"r²SCAN+rVV10": 5.15}}, "SiO₂": {"is": "amorphous SiO₂ with 4.1 OH per nm²", "note": "This is one patch of 1.5 nm² of one glass, whose sites differ from each other and from other patches'. It has strained small rings, and hollows about 5 Å deep.", "slab's_band_edges_from_the_vacuum_eV": {"r²SCAN+rVV10": {"highest_filled": -8.15, "lowest_empty": -1.93}, "HSE06-D3(BJ)": {"highest_filled": -9.09, "lowest_empty": -1.75}}}}, "precursor_on_the_clean_surfaces": {"Ru(0001)": {"cell": "1.01 nm², 64 atoms before the gas, 3×3 k-points and 510 eV", "whole_molecule": {"held_by": "3 bonds between its Al and the face's Ru and 2 bonds between its C and the face's Ru", "shortest_distances_Å": {"its Al to the face's Ru": 2.51, "its C to the face's Ru": 2.24}, "its_most_stretched_bond": "Al–C, by 19%", "bader_charge_of_the_bound_molecule_e": 0.54, "binding_energy_eV": {"r²SCAN+rVV10": -2.96, "rev-vdW-DF2": -2.44, "optB88-vdW": -2.32, "spread": "0.64 eV (22%)"}, "vibrations": "calculated", "desorption": {"log10_prefactor_per_second_at_250_C": 19.5, "log10_rate_constant_per_second": {"r²SCAN+rVV10": [-15.7, -9.0, -4.4], "rev-vdW-DF2": [-9.5, -4.0, -0.2], "optB88-vdW": [-8.1, -2.8, 0.8], "spread": [7.6, 6.2, 5.2]}}}, "fastest_reaction_by_r²SCAN+rVV10_at_250_C": {"equation": "AlEt₃ → AlEt₂* + Et*", "doubts": ["Some of these results are doubtful; see the notes after them."], "sort": "scission of its Al–Et bond", "bader_charge_of_the_gas's_atoms_at_its_end_e": 0.58, "reaction_energy_eV": {"r²SCAN+rVV10": -3.29, "rev-vdW-DF2": -2.8, "optB88-vdW": -2.54, "spread": "0.75 eV (23%)"}, "vibrations": "calculated", "notes_on_the_results": {"doubts": ["No barrier was found on the path to its product, so its rate is an upper limit.", "In its product's settled form a further bond (Al–C) is 42% longer than in the gas, and so has all but parted.", "Its reaction energy is that of a lower form of the product, to which no way was calculated."]}}, "log10_rate_of_the_fastest_reaction_per_site_per_second": {"r²SCAN+rVV10": [4.4, 4.3, 4.3], "rev-vdW-DF2": [4.4, 4.3, 4.3], "optB88-vdW": [4.4, 4.3, 4.3], "spread": [0.0, 0.0, 0.0]}, "other_reactions": [{"equation": "AlEt₃ → AlC₄H₉* + C₂H₅* + H*, in which further bonds part too", "doubts": ["Some of these results are doubtful; see the notes after them."], "r²SCAN+rVV10": {"reaction_energy_eV": -3.78}, "notes_on_the_results": {"doubts": ["No path was found.", "Bonds other than its own changed too, and the energies include that.", "On its path the molecule comes near its periodic image, so the values include that contact."]}}]}, "SiO₂": {"cell": "1.45 nm², 101 atoms before the gas, 1×1 k-points and 540 eV", "whole_molecule": {"held_by": "1 bond between its Al and the face's O", "shortest_distances_Å": {"its Al to the face's O": 1.97}, "bader_charge_of_the_bound_molecule_e": 0.06, "binding_energy_eV": {"r²SCAN+rVV10": -1.25, "rev-vdW-DF2": -1.03, "optB88-vdW": -1.23, "HSE06-D3(BJ)": -1.24, "ωB97M-V": -1.19, "spread": "0.22 eV (18%)"}, "vibrations": "calculated", "desorption": {"log10_prefactor_per_second_at_250_C": 19.8, "log10_rate_constant_per_second": {"r²SCAN+rVV10": [6.0, 8.6, 10.4], "rev-vdW-DF2": [8.5, 10.7, 12.1], "optB88-vdW": [6.2, 8.8, 10.6], "HSE06-D3(BJ)": [6.1, 8.7, 10.5], "ωB97M-V": [6.7, 9.2, 10.9], "spread": [2.5, 2.1, 1.7]}}}, "fastest_reaction_by_r²SCAN+rVV10_at_250_C": {"equation": "O–H* + AlEt₃ → O–AlEt₂* + C₂H₆", "sort": "exchange of its Et with the face's O–H", "lengths_at_its_top_Å": {"O–H, parting": 1.13, "Al–C, parting": 2.09, "H–C, forming": 1.54, "Al–O, forming": 2.93}, "barrier_eV": {"r²SCAN+rVV10": 0.23, "rev-vdW-DF2": 0.15, "optB88-vdW": 0.12, "HSE06-D3(BJ)": 0.23, "ωB97M-V": 0.31, "spread": "0.19 eV (83%)"}, "top_eV": {"r²SCAN+rVV10": -1.02, "rev-vdW-DF2": -0.88, "optB88-vdW": -1.11, "HSE06-D3(BJ)": -1.01, "ωB97M-V": -0.88, "spread": "0.23 eV (23%)"}, "reaction_energy_with_the_by_product_in_the_gas_eV": {"r²SCAN+rVV10": -2.68, "rev-vdW-DF2": -2.56, "optB88-vdW": -2.77, "HSE06-D3(BJ)": -2.71, "ωB97M-V": -2.66, "spread": "0.21 eV (8%)"}, "the_same_with_the_product_settled_to_a_lower_form_which_the_rates_do_not_use_eV": {"r²SCAN+rVV10": -2.95, "rev-vdW-DF2": -2.71, "optB88-vdW": -2.92, "HSE06-D3(BJ)": -2.88, "ωB97M-V": -2.91, "spread": "0.24 eV (8%)"}, "desorption_barrier_of_the_by_product_eV": {"r²SCAN+rVV10": 0.27, "rev-vdW-DF2": 0.23, "optB88-vdW": 0.3, "HSE06-D3(BJ)": 0.27, "ωB97M-V": 0.26, "spread": "0.07 eV (26%)"}, "vibrations": "calculated", "log10_prefactor_per_second_at_250_C": 13.3}, "log10_rate_of_the_fastest_reaction_per_site_per_second": {"r²SCAN+rVV10": [4.4, 4.3, 4.3], "rev-vdW-DF2": [4.4, 4.3, 4.2], "optB88-vdW": [4.4, 4.3, 4.3], "HSE06-D3(BJ)": [4.4, 4.3, 4.3], "ωB97M-V": [4.4, 4.3, 4.2], "spread": [0.0, 0.0, 0.1]}}}, "comparison": {"about": "These are calculated steps on ideal slabs, and no forecast of whether or where a film grows, even where the methods agree. A rule that we built on such steps called 22 of 50 published cases of selective deposition rightly (44%), where always saying “no selectivity” gets 25. What follows comes from the same states as the rates above. The precursor's uptake is how often an empty site gains it for at least a second. Where the bound molecule stays that long, every collision is assumed to count, less any that a calculated saddle before that state turns back. Otherwise it's the collisions times the chance of its likeliest reaction that leaves its central atom there. It has a range where a product can fall back or carry that atom off, or where the whole molecule, if it ignored its neighbours, would fill most sites but leaves within a second, as the further step that uses that state up takes a second or no time. Where r²SCAN+rVV10 has a by-product leave within that second, its calculated exit is the further step, and gives no range.", "log10_of_the_precursor's_uptake_on_Ru(0001)_over_that_on_SiO₂": {"r²SCAN+rVV10": [0.0, 0.0, 0.0], "rev-vdW-DF2": [0.0, 0.0, 0.1], "optB88-vdW": [0.0, 0.0, 0.0], "spread": [0.0, 0.0, 0.1]}, "at_250_C": "By r²SCAN+rVV10, on Ru(0001) the precursor binds by 3.0 eV and stays, and is assumed to be taken up at every collision, which is an upper limit, as any barrier on its way in is left out. On SiO₂ the precursor is taken up by reacting (O–H* + AlEt₃ → O–AlEt₂* + C₂H₆), at about 10^4 s⁻¹. Its calculated uptake is within tenfold on the two by all 3 methods. It's over 1 s⁻¹ on both by all 3 methods."}, "run_times": {"about": "Measured hours of all the calculations that this pair draws on, most of which other records share. A card is a GPU.", "programs": ["dft", "dft", "PET-MAD-S 1.6.0", "simple-dftd3 1.7"], "r²SCAN+rVV10": {"core_hours": 418.3}, "rev-vdW-DF2": {"core_hours": 11.01}, "optB88-vdW": {"core_hours": 13.56}, "HSE06-D3(BJ)": {"core_hours": 8.05}, "ωB97M-V": {"core_hours": 35.53, "card_hours": 0.01}, "searches, and other runs": {"core_hours": 85.84, "card_hours": 0.05}}}